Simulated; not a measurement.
{"formula": "Zr4CoCu3", "space_group": "Pmm2", "property": "Bader charges", "method": {"name": "r²SCAN, with Bader's analysis of the density", "program": "our DFT code", "known_error": "In our tests on over 100 crystals, our DFT code's and VASP's mean charges of an element differed by 0.01 e in the median, and by about 0.3 e at most, in perchlorates, where our DFT code's match a calculation with all the electrons."}, "notes": ["Sites are numbered by element in the order of the structure's list, and are given only where an element's atoms differ by 0.05 e or more.", "A Bader charge is not an oxidation state: in a salt it's usually smaller, and in an alloy it also counts how the atoms share the space.", "Our own script averages the atoms' charges, and gives any maximum of the density on a bond between two like atoms of a non-metal or metalloid to those atoms.", "Electrons between the atoms, as in an electride, count as an atom's unless the density has a maximum there.", "The remaining notes are on the crystal's structure and ground state.", "r²SCAN puts the magnetic metals Cr, Fe and Co too low in energy beside many of their compounds, so one that has been made can seem unstable, most of all where that element is among its competing phases.", "r²SCAN can give a metal moments that are too large, or that the real one lacks, and can choose the wrong order."], "values": {"mean_charges_e": {"Zr": 1.34, "Co": -1.46, "Cu": -1.3}, "charges_of_unlike_sites_e": {"Zr1": 1.31, "Zr2": 1.31, "Zr3": 1.37, "Zr4": 1.36, "Cu1": -1.36, "Cu2": -1.26, "Cu3": -1.27}, "mean_basin_volumes_Å3": {"Zr": 15.7, "Co": 19.0, "Cu": 18.8}}, "structure": {"cell": {"a": 3.265, "b": 4.16, "c": 10.171}, "sites": [["Zr", "1a", 0, 0, 0], ["Zr", "1b", 0, 0.5, 0.2984], ["Zr", "1c", 0.5, 0, 0.5178], ["Zr", "1d", 0.5, 0.5, 0.7938], ["Co", "1a", 0, 0, 0.7344], ["Cu", "1b", 0, 0.5, 0.5759], ["Cu", "1c", 0.5, 0, 0.2265], ["Cu", "1d", 0.5, 0.5, 0.0775]], "relaxed_in": "r²SCAN", "starting_structure": "a calculated one from the Alexandria database"}, "ground_state": {"method": "r²SCAN", "program": "our DFT code", "energy_above_hull_meV_per_atom": 35, "magnetic_order": "antiferromagnetic"}, "run_times": {"this_property": ["Our DFT code, r²SCAN single point with Bader charges, 2 runs (16 atoms, 320 k-points, spin-polarised): 3.5 to 5.2 min each on 16 vCPUs (AMD EPYC)."]}}